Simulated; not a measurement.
{"formula": "Ba2NiIr3Sn4", "space_group": "P-4m2", "property": "Mössbauer parameters", "of": {"nucleus": "193Ir"}, "method": {"name": "r²SCAN", "program": "dft", "known_error": "These runs use's own PAW data, which differ from the ground state's."}, "notes": ["Spin–orbit coupling is left out, which can move the gradients at and beside Ir and Sn. In our tests it moved some heavy elements' by next to nothing, and Bi's in Bi₂Se₃ by over half."], "values": {"sites": {"Ir1": {"isomer_shift_mm_per_s": 0.06, "quadrupole_splitting_mm_per_s": 1.6, "Vzz_1e21_V_per_m2": 10.4, "asymmetry": 0, "Vzz_axis": "along c"}, "Ir2": {"isomer_shift_mm_per_s": 0.25, "quadrupole_splitting_mm_per_s": -1.44, "Vzz_1e21_V_per_m2": -9.32, "asymmetry": 0.03, "Vzz_axis": "along c (towards a neighbouring Sn)"}}, "mean_isomer_shift_mm_per_s": 0.19}, "structure": {"cell": {"a": 4.664, "c": 10.668}, "sites": [["Ba", "2g", 0, 0.5, 0.2428], ["Ni", "1a", 0, 0, 0], ["Ir", "1b", 0.5, 0.5, 0], ["Ir", "2g", 0, 0.5, 0.6282], ["Sn", "1c", 0.5, 0.5, 0.5], ["Sn", "1d", 0, 0, 0.5], ["Sn", "2g", 0, 0.5, 0.8827]], "relaxed_in": "r²SCAN", "starting_structure": "a calculated one from the Alexandria database"}, "ground_state": {"method": "r²SCAN", "program": "dft", "energy_above_hull_meV_per_atom": 55, "magnetic_order": "none"}, "notes_on_the_results": {"notes": ["The parameters are for atoms at rest. Velocities are for the γ ray of 73 keV. The splitting has the sign of eQVzz, for the ground level's tabulated quadrupole moment Q of +751 mb (Stone, IAEA, INDC(NDS)-0833, 2021). A site's number counts its element's sites in the structure's order.", "By Löwdin's projections in the DFT code, Ir1's d orbitals hold 8.25 electrons, and dxy + dx²−y² − (dxz + dyz)/2 − dz² is −0.23, with z along the axis of Vzz; Ir2's d orbitals hold 8.25 electrons, and dxy + dx²−y² − (dxz + dyz)/2 − dz² is −0.02, with z along the axis of Vzz. These counts move charge from anions to cations, so they compare only between sites with like neighbours, and to about 0.03 electron. A positive imbalance makes Vzz more positive, but uneven p orbitals, which aren't counted, often outweigh it.", "The isomer shift is against Ir metal, from the density at the nucleus by a straight line that is fitted to the measured shifts of 7 sites. So few sites make the known error itself unsure, and five of them are complex ions, which we calculated in salts of our own choice."]}, "run_times": {"this_property": ["r²SCAN single point with electric field gradients (10 atoms, 1,690 k-points): 3.5 min on 4 vCPUs (Intel Xeon).", "r²SCAN single point with electric field gradients on a coarser k-mesh as a check (10 atoms, 784 k-points): 91 s on 4 vCPUs (Intel Xeon).", "r²SCAN single point (10 atoms, 384 k-points): 52 s on 4 vCPUs (AMD EPYC).", "Together these used 23 vCPU-minutes."]}}